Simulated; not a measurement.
{"formula": "Sc2TiPt3", "space_group": "Immm", "property": "relaxed structure and formation energy", "method": {"name": "r²SCAN", "program": "our DFT code", "known_error": "On alloys and other crystals with few anions or none in our tests, it missed measured formation enthalpies by 0.05 eV per atom and volumes by 1.5% on average. Its competing phases and elements may have used any of our builds. Put on one zero, their energies agreed within 0.13 meV per atom in nine of ten, but about one magnetic run in fifty ended in another state."}, "notes": ["A learned potential took the relaxation's first steps, and DFT finished it. No distortion of lower symmetry was looked for, except any that an order of spins or orbitals brings, so the crystal may be unstable against one.", "The values with spin–orbit coupling rest on a further run, with no atom moved. All the others leave it out. In our tests on six compounds, our DFT code and VASP differed by 0.01 eV per atom on average in the coupling's effect on the formation energy.", "The hull is built from a list of measured and predicted phases of these elements, in the same method. Most of those were relaxed by a learned potential and then loosely by DFT, which in a few left the potential's cell as it was.", "In our tests the cohesive energies of 22 transition metals missed by 0.4 eV per atom on average, and a compound carries its elements' errors in proportion.", "The states at the Fermi level are averaged over about 0.1 eV.", "A label such as Pt1 counts that element's sites, in the structure's order.", "The formation energy is relative to hcp Sc (ferromagnetic in r²SCAN, unlike the real metal; the moments lower that metal by about 40 meV per Sc atom), ω-Ti (lower in r²SCAN than its usual form) and fcc Pt.", "Our list of phases has no other structure of this formula, so none was compared."], "values": {"formation_energy_eV_per_atom": -1.225, "energy_above_hull_meV_per_atom": 0, "cohesive_energy_eV_per_atom": 6.19, "band_gap_eV": 0.0, "states_at_fermi_level_per_eV_per_atom": 0.46, "unenhanced_sommerfeld_coefficient_mJ_per_K2_per_mol_of_atoms": 1.08, "density_g_per_cm3": 11.4, "volume_Å3_per_atom": 17.55, "magnetic_order": "none", "formation_energy_with_spin_orbit_eV_per_atom": -1.213, "band_gap_with_spin_orbit_eV": 0.0, "states_at_fermi_level_with_spin_orbit_per_eV_per_atom": 0.38, "dimensions_of_bonding": 3, "is_polar": false, "nearest_neighbours_Å": {"Ti–Pt": 2.61, "Sc–Pt": 2.78}, "neighbours": {"Sc": "7 Pt (5 at 2.78 and 2 at 3.08 Å), 6 Sc (2 at 3.29 and 4 at 3.49 Å) and 2 Ti at 3.38 Å", "Ti": "8 Pt (4 at 2.61 and 4 at 2.71 Å), 2 Ti at 3.29 Å and 4 Sc at 3.38 Å", "Pt1": "4 Ti at 2.71 Å, 6 Pt (4 at 2.96 and 2 at 3.29 Å) and 4 Sc at 3.08 Å", "Pt2": "2 Ti at 2.61 Å, 5 Sc at 2.78 Å and 2 Pt at 2.96 Å"}, "lowest_mixture_of_other_formulas": [{"formula": "ScPt", "space_group": "Cmcm", "share_of_atoms": 0.667, "formation_energy_eV_per_atom": -1.32, "structure_is_from": "OQMD"}, {"formula": "TiPt", "space_group": "P2_1/m", "share_of_atoms": 0.333, "formation_energy_eV_per_atom": -1.005, "structure_is_by_analogy": true}], "energy_above_that_mixture_meV_per_atom": -10}, "structure": {"cell": {"a": 3.294, "b": 4.314, "c": 14.824}, "sites": [["Sc", "4i", 0, 0, 0.3241], ["Ti", "2b", 0, 0.5, 0.5], ["Pt", "2d", 0.5, 0, 0.5], ["Pt", "4i", 0, 0, 0.1366]], "relaxed_in": "r²SCAN", "before_relaxation": {"source": "a calculated one from the Alexandria database", "space_group": "Immm", "cell": {"a": 3.266, "b": 4.38, "c": 14.91}, "sites": [["Sc", "4i", 0, 0, 0.3242], ["Ti", "2b", 0, 0.5, 0.5], ["Pt", "2d", 0.5, 0, 0.5], ["Pt", "4i", 0, 0, 0.1375]]}}, "notes_on_the_results": {"notes": ["The ScPt in the mixture lies 15 meV per atom below a measured form, which is in space group Pm-3m (COD 1523662).", "The relaxed crystal is itself among the listed phases, one from Alexandria.", "No lower state came from starting with parallel or opposed spins."]}, "run_times": {"relaxation_and_ground_state": ["The learned potential PET-MAD, first guess at the structure, which DFT may not use (6 atoms): 11 s on 4 vCPUs (AMD EPYC).", "Our DFT code, r²SCAN single point, 9 runs: from 5 s (6 atoms, 80 k-points, spin-polarised) to 23 s (6 atoms, 972 k-points) on 4 vCPUs, summing to 1.9 min.", "Our DFT code, r²SCAN single point, 3 runs (12 atoms, spin-polarised, light settings): from 17 s (200 k-points) to 19 s (240 k-points) on 16 vCPUs (AMD EPYC), summing to 54 s.", "Our DFT code, r²SCAN relaxation (6 atoms, 400 k-points, 6 steps): 10 s on 16 vCPUs (AMD EPYC).", "Our DFT code, r²SCAN relaxation (6 atoms, 972 k-points, 6 steps): 26 s on 4 vCPUs (Intel Xeon 6975P-C).", "Our DFT code, r²SCAN single point with band energies (6 atoms, 405 k-points, bands at 340 k-points): 11 s on 16 vCPUs (AMD EPYC).", "Our DFT code, r²SCAN single point with density of states (6 atoms, 200 k-points, 1,600-point k-mesh for the density of states): 14 s on 4 vCPUs (Intel Xeon 6975P-C).", "Our DFT code, r²SCAN+SOC single point with density of states (6 atoms, 200 k-points, 1,600-point k-mesh for the density of states): 15 s on 16 vCPUs (AMD EPYC).", "Together these used 35 vCPU-minutes."]}}